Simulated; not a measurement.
{"formula": "Zr3Co2Ga4", "space_group": "P-6", "property": "magnetic moments under pressure", "method": {"name": "r²SCAN, from cells of slightly less and more volume with the shape and atoms relaxed, at 0 K", "program": "dft", "known_error": "In our tests of r²SCAN on three strongly magnetic metals, the net moment's fall with pressure was within 12% of the measured one in two of them, but three times too small in YFe₂, and in 29 crystals whose d ln m/d ln V was 1 or more, another meta-GGA found no magnetic order in half, and typically differed by a factor of two in the rest."}, "caution": "The crystal's structure or ground state is in some doubt; see the notes after the results.", "values": {"log_moment_slope_with_log_volume": 3.18, "hydrostatic_bulk_modulus_GPa": 139}, "structure": {"cell": {"a": 6.602, "c": 3.837}, "sites": [["Zr", "3j", 0.0139, 0.4119, 0], ["Co", "1a", 0, 0, 0], ["Co", "1d", "1/3", "2/3", 0.5], ["Ga", "1f", "2/3", "1/3", 0.5], ["Ga", "3k", 0.012, 0.7627, 0.5]], "relaxed_in": "r²SCAN", "starting_structure": "a guess, made by putting other elements into another crystal's structure, and relaxing or resizing it with learned potentials"}, "ground_state": {"method": "r²SCAN", "program": "dft", "energy_above_hull_meV_per_atom": 0, "magnetic_order": "antiferromagnetic"}, "notes_on_the_results": {"notes": ["With 2% less and more volume (steps of 0.02 in ln V), and the shape and atoms relaxed, in the same magnetic order, the pressure changes by +2.89 and −2.65 GPa, which is a bulk modulus of 139 GPa. Each 1% of volume changes a by 0.32% and c by 0.35%.", "The integral of the spin density's size, which is 0.17 μB per atom, changes by −6.68% when squeezed and by +6.03% when stretched, so d ln m/d ln V is 3.18.", "The remaining notes are on the crystal's structure and ground state.", "Only some starts reach its moments, and DFT often gives such a metal moments that the real one lacks, so this one's may not be real."]}, "run_times": {"this_property": ["r²SCAN relaxation in a fixed cell, 9 runs (18 atoms, 384 k-points, spin-polarised): from 2.5 min (2 steps) to 4.5 min (4 steps) on 16 vCPUs (AMD EPYC), summing to 29 min."]}}